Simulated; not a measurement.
{"formula": "K2CaZn2O4", "space_group": "C2/m", "property": "effective masses", "method": {"name": "r²SCAN without spin–orbit coupling or phonons, as the bare bands' conductivity masses, averaged over each edge's carriers at 300 K", "program": "The DFT code and BoltzTraP2 26.3.1", "known_error": "In our tests against HSE06 with spin–orbit coupling, r²SCAN's mean masses were 8% off for the electrons of 12 semiconductors and 13% off for the holes of nine, which were mostly too light."}, "notes": ["A carrier's mass is the harmonic mean over directions.", "The distance to the next band is the least at one k-point, among the states within 0.1 eV of the edge.", "Coordinates of k are in the reciprocal axes of the conventional cell.", "The remaining notes are on the crystal's structure and ground state.", "The gap of an oxide of Zn, Cd, In or tetravalent Sn in r²SCAN is often half the real one."], "values": {"electron_mass_mₑ": 0.4, "electron_masses_by_direction_mₑ": {"along b": 0.36, "at 7° from a": 0.37, "at 7° from the normal to the ab plane": 0.47}, "electron_density_of_states_mass_mₑ": 0.39, "effective_density_of_conduction_states_at_300_K_per_cm3": 6.1e+18, "conduction_bottom_at": "Γ", "distance_to_the_next_conduction_band_eV": 3.1, "hole_mass_mₑ": 3.0, "hole_masses_by_direction_mₑ": {"along c": 1.9, "along b": 2.2, "normal to the bc plane": 32}, "hole_density_of_states_mass_mₑ": 8.7, "effective_density_of_valence_states_at_300_K_per_cm3": 6.5e+20, "valence_top_at": "near k = (0, 0.15, 0)", "distance_to_the_next_valence_band_eV": 0.0}, "structure": {"cell": {"a": 13.278, "b": 3.435, "c": 6.432, "beta": 109.99}, "sites": [["K", "4i", 0.1219, 0, 0.5283], ["Ca", "2a", 0, 0, 0], ["Zn", "4i", 0.3293, 0, 0.0247], ["O", "4i", 0.2061, 0, 0.1505], ["O", "4i", 0.4732, 0, 0.2208]], "relaxed_in": "r²SCAN", "starting_structure": "a calculated one from the Alexandria database"}, "ground_state": {"method": "r²SCAN", "program": "dft", "energy_above_hull_meV_per_atom": 49, "magnetic_order": "none"}, "run_times": {"this_property": ["r²SCAN single point with band energies (9 atoms, 80 k-points, bands at 121 k-points): 18 s on 4 vCPUs (Intel Xeon).", "r²SCAN single point with band energies, 4 runs (9 atoms, 80 k-points): from 6 s (bands at 320 k-points) to 18 s (bands at 259 k-points) on 16 vCPUs, summing to 41 s.", "BoltzTraP2, band interpolation and Boltzmann transport (9 atoms, 5 bands, 636 irreducible k-points): 10 s on 4 vCPUs (AMD EPYC).", "Together these used 13 vCPU-minutes."]}}